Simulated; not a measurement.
{"formula": "Pb3Mg3(TeO6)(PO4)2", "space_group": "P321", "property": "large polarons", "method": {"name": "r²SCAN, by Fröhlich's model and Feynman's solution of it, from the band masses, the Born charges and the vibrations at Γ", "program": "dft", "known_error": "In our tests on six simple semiconductors and halides, the electrons' coupling lay within 20% of the value that follows from measurements in five (listed by Devreese, arXiv:cond-mat/0004497) and was half of it in CuCl (whose measured phonon we took from memory), and holes, edges of d or f bands and compounds of Pb, Bi or Po weren't tested."}, "notes": ["Spin–orbit coupling is left out. Where an edge is made of the levels of Pb or Te, other than s levels, it can change that carrier's mass severalfold, and the other values change with the mass.", "Masses are in electron masses, at the polar phonons' energy from each band edge, and α is the Fröhlich coupling. The model leaves out short-range forces, which can trap a carrier whatever its α.", "Here k is in the reciprocal vectors of the cell that is given.", "The remaining notes are on the crystal's structure and ground state.", "The gap in r²SCAN is typically 20 to 30% too narrow, by our tests.", "With spin–orbit coupling a gap in r²SCAN is usually too narrow, so it needn't be nearer the real one than the gap without."], "caution": "Some of these results are doubtful; see the notes after them.", "values": {"electron_frohlich_coupling": 4.3, "electron_polaron_binding_meV": 147, "electron_polaron_mass_m_e": 1.5, "hole_frohlich_coupling": 8.72, "hole_polaron_binding_meV": null, "hole_polaron_mass_m_e": null, "mean_longitudinal_polar_phonon_meV": 32}, "structure": {"cell": {"a": 8.426, "c": 5.217}, "sites": [["Pb", "3e", 0.4026, 0, 0], ["Mg", "3f", 0.7493, 0, 0.5], ["P", "2d", "1/3", "2/3", 0.5472], ["Te", "1a", 0, 0, 0], ["O", "2d", "1/3", "2/3", 0.2542], ["O", "6g", 0.0878, 0.213, 0.2147], ["O", "6g", 0.1954, 0.7199, 0.6576]], "relaxed_in": "r²SCAN", "starting_structure": "a measured one from the Crystallography Open Database"}, "ground_state": {"method": "r²SCAN", "program": "dft", "energy_above_hull_meV_per_atom": 0, "magnetic_order": "none"}, "notes_on_the_results": {"notes": ["ε∞ is 3.42 and ε₀ is too large to be sure of, and 1/ε∞ − 1/ε₀, as a mean over directions, is 0.255. The longitudinal polar modes that screen most lie between 6 and 131 meV. One mean stands for them only roughly.", "Electrons, at A: the conductivity mass is 0.53, and α uses ⟨√m⟩² = 0.53. Summed over the polar modes, α is 4.30, and with a mean phonon of 32 meV the length √(ħ/2mω) is 15.0 Å. The polaron is bound by 147 meV, and its mass is 1.5.", "Holes, at a point near k = (0, 0, 0.17): the conductivity mass is 2.1, and α uses ⟨√m⟩² = 2.2. Summed over the polar modes, α is 8.72, and with a mean phonon of 32 meV the length √(ħ/2mω) is 7.4 Å. The polaron is bound by 352 meV, and its mass is 120. The polaron's binding and mass count as no value, since so strongly coupled a carrier may well trap itself and hop, which a large polaron's model doesn't describe."]}, "run_times": {"this_property": ["r²SCAN DFPT Γ-point phonons, permittivity and Born charges with their ground state (23 atoms, 36 k-points, further k-points of its own for the field's response): 58 s on 16 vCPUs (AMD EPYC).", "r²SCAN single point with band energies, 2 runs (23 atoms, 36 k-points): 17 s (bands at 56 k-points) and 21 s (bands at 71 k-points) on 16 vCPUs (AMD EPYC).", "r²SCAN single point with band energies (23 atoms, 36 k-points, bands at 1 k-point): 17 s on 4 vCPUs (AMD EPYC).", "Together these used 27 vCPU-minutes."]}}